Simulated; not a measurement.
{"formula": "YOF", "space_group": "P4/nmm", "property": "point defect", "of": {"defect": "interstitial Y"}, "method": {"name": "HSE06 supercell at one k-point, with the atoms held where r²SCAN left them after a search in PBEsol, and corrected for its size", "program": "VASP 6.6.1, with our DFT code for the band gap and the permittivities, and pydefect 0.10.1 for the correction", "known_error": "This sort of defect wasn't checked systematically, but donors' levels deeper than 0.1 eV were 0.3 eV from measured ones on average, and anion vacancies' 0.5 eV."}, "notes": ["Charges from +3 to −1 were calculated, in a supercell of 60 atoms whose images lie 10.2 Å apart. There, at one mean-value k-point, away from Γ, VASP relaxed nine defect structures with PBEsol, and then, with r²SCAN, the best at each charge that the defect held. A relaxation stops, often at its first step in the second functional, once it is predicted to gain under 4 meV more in the first or 8 meV in the second, and that gain is counted. One that runs out of steps may have up to 50 meV left. The size correction (after Kumagai and Oba) uses a static permittivity of 9.2 to 15.8 by axis.", "Each charge's spin was chosen in PBEsol, at a k-point that splits degenerate levels, so a higher one may be the true one. Only its likeliest places were calculated, so a lower one may have been missed. Only the nearest neighbours are listed, so longer bonds may be left out.", "The remaining notes are on the crystal's structure and ground state.", "A real form can lie above another if it is made at high pressure or temperature. DFT can also misrank two forms, as r²SCAN puts rutile above anatase, and hcp Co above bcc.", "The gap in r²SCAN is typically 20 to 30% too narrow, by our tests."], "caution": "Some of these results are doubtful; see the notes after them.", "structure": {"origin_choice": 2, "cell": {"a": 3.833, "c": 5.45}, "sites": [["Y", "2c", 0.25, 0.25, 0.2113], ["O", "2a", 0.75, 0.25, 0], ["F", "2b", 0.75, 0.25, 0.5]], "relaxed_in": "r²SCAN", "starting_structure": "a calculated one from the Materials Project"}, "values": {"host_band_gap_eV": 6.64, "stable_charges": [3, 2, 1, 0, -1], "transition_levels": [{"charges": "+3/+2", "above_valence_band_eV": 3.77, "below_conduction_band_eV": 2.87}, {"charges": "+2/+1", "above_valence_band_eV": 4.31, "below_conduction_band_eV": 2.33}, {"charges": "+1/0", "above_valence_band_eV": 5.51, "below_conduction_band_eV": 1.13}, {"charges": "0/-1", "above_valence_band_eV": 5.88, "below_conduction_band_eV": 0.75}]}, "ground_state": {"method": "r²SCAN", "program": "our DFT code", "energy_above_hull_meV_per_atom": 17, "magnetic_order": "none"}, "notes_on_the_results": {"notes": ["VASP then ran HSE06 on five of the defect's structures and on the perfect cell, with the atoms held. Those are the states that were stable in r²SCAN or might become so, and the hybrid hasn't tested any other charge. The valence-band top is the perfect cell's highest level, moved by r²SCAN's step from its k-point to the true top, and the gap of 6.6 eV is HSE06's by our DFT code.", "As the Fermi level rises through the gap, the defect's charge goes from +3 to +2, then +1, then 0, then −1. (+3/+2) lies 3.77 eV above the valence-band top and 2.87 eV below the conduction-band bottom. (+2/+1) lies 4.31 eV above the valence-band top and 2.33 eV below the conduction-band bottom. (+1/0) lies 5.51 eV above the valence-band top and 1.13 eV below the conduction-band bottom. (0/−1) lies 5.88 eV above the valence-band top and 0.75 eV below the conduction-band bottom.", "Counting from the valence-band top, the study from r²SCAN's energies, in the same gap, has (+3/+2) at 3.68 eV; (+2/+1) at 4.18 eV; (+1/0) at 5.35 eV; (0/−1) at 5.68 eV.", "At a charge of +3, it has 4 O at 2.25 Å and 4 F at 2.30 Å. At a charge of +2, with one unpaired electron and 77% of the atoms' spin on two Y, it has 4 O at 2.30 Å, 4 F at 2.33 Å and 1 Y at 2.76 Å. At a charge of +1, with two unpaired electrons and 48% of the atoms' spin on one Y, it has 4 O at 2.35 Å, 4 F at 2.37 Å and 1 Y at 2.77 Å. At a charge of 0, with one unpaired electron and 41% of the atoms' spin on one Y, it has 4 O at 2.34 Å, 4 F at 2.39 Å and 1 Y at 2.75 Å. At a charge of −1, it has 4 O at 2.33 Å, 4 F at 2.41 Å and 1 Y at 2.74 Å.", "HSE06 often makes so wide a gap too narrow, by a few tenths of an eV or, in the widest, by over 2 eV, so levels may lie further from one edge or both than is given, and one just inside the true gap may be missed.", "The remaining notes are on the crystal's structure and ground state.", "The crystal lies 17 meV per atom above another structure of this formula, a measured one (COD 2106385) in space group R-3m."]}, "run_times": {"this_property": ["Our DFT code, r²SCAN single point (6 atoms, 108 k-points): 4 s on 4 vCPUs (AMD EPYC).", "Our DFT code, HSE06 single point with band energies (6 atoms, 64 k-points, bands at 4 k-points): 15 s on 16 vCPUs (AMD EPYC).", "Our DFT code, r²SCAN single point with band energies (6 atoms, 216 k-points, bands at 4 k-points): 5 s on 4 vCPUs (AMD EPYC).", "Our DFT code, r²SCAN DFPT Γ-point phonons, permittivity and Born charges with their ground state (6 atoms, 108 k-points, 108-point k-mesh for the density and further k-points of its own for the field's response): 17 s on 4 vCPUs (AMD EPYC).", "pydefect, finite-size charge corrections, 16 runs: 2 to 3 s each on 4 vCPUs, summing to 36 s.", "Its runs, timed or not, include those on the perfect crystal, and the semilocal search for the defect's structures."]}}